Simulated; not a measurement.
{"formula": "LiBaMoN3", "space_group": "Cmcm", "property": "refractive index and optical absorption", "method": {"name": "r²SCAN by independent particles, moved to HSE06's gap, without excitons, local fields, phonons or spin–orbit coupling", "program": "dft", "known_error": "In our tests on 54 crystals with direct gaps over 1.2 eV, it missed the refractive index measured below the gap by 3% on average, while Abbe numbers were about a quarter too high, and absorption near the edge was often only half the measured."}, "notes": ["The onsets share the error of HSE06's gap. In our tests on 150 semiconductors to which it gave 1 to 4 eV, HSE06 missed the measured gap by 0.3 eV on average, and was up to about 1 eV too narrow in ionic ones.", "Coordinates of k are in the reciprocal axes of the conventional cell."], "values": {"refractive_index_at_long_wavelengths": 2.82, "electronic_permittivity": 7.98, "refractive_index_at_589_nm": 3.21, "refractive_index_at_589_nm_by_polarisation": {"along a": 3.39, "along b": 2.87, "along c": 3.39}, "birefringence_at_long_wavelengths": 0.391, "birefringence_at_589_nm": 0.52, "abbe_number": null, "onset_of_direct_absorption_at_1_per_μm_eV": 1.69, "onset_above_band_gap_eV": 0.29, "onset_of_direct_absorption_at_10_per_μm_eV": 2.0, "direct_absorption_at_589_nm_per_μm": 13, "efficiency_of_an_ideal_solar_cell_0.5_μm_thick_by_direct_absorption_percent": 22.9}, "structure": {"cell": {"a": 5.762, "b": 10.444, "c": 5.557}, "sites": [["Li", "4c", 0, 0.0674, 0.25], ["Ba", "4c", 0, 0.7751, 0.25], ["Mo", "4c", 0, 0.447, 0.25], ["N", "4c", 0, 0.275, 0.25], ["N", "8e", 0.2693, 0, 0]], "relaxed_in": "r²SCAN", "starting_structure": "a calculated one from the Alexandria database"}, "ground_state": {"method": "r²SCAN", "program": "dft", "energy_above_hull_meV_per_atom": 29, "magnetic_order": "none"}, "notes_on_the_results": {"notes": ["Every transition is moved up by 0.61 eV, which makes the least direct gap 1.69 eV, as in HSE06. The band gap in HSE06 is 1.41 eV, and without phonons nothing is absorbed between the two.", "The transition across r²SCAN's least direct gap, at the zone-boundary point k = (0, 1, 0), is weak: its Kane energy 2|p|²/m is 0.76 eV, as a mean over polarisations (0.00 along a, 0.00 along b and 2.3 along c). The first transition at that point whose mean Kane energy is 1 eV or more lies 0.36 eV higher.", "Some polarisation reaches 1 per μm at 1.69 eV, and at 3.06 eV all of them do, a spread of 1.37 eV. By axis, it is first reached at 1.84 eV along a, 3.06 eV along b and 1.69 eV along c.", "Up to 9 eV, the mean ε₂, smoothed by 0.1 eV, has peaks of 4.8 at 2.4 eV, 9.8 at 4.4 eV and 7.5 at 8.1 eV.", "Light of 589 nm lies above the direct gap, so the index there is the real part of a complex one, which we haven't tested and which can change fast with the wavelength. The mean index doesn't rise from 656 nm to 486, where it is 3.31 and 2.69, so it has no Abbe number.", "Sunlight (AM1.5G) offers 32.6 mA/cm² above the band gap of 1.41 eV, of which a film 500 nm thick on a mirror, with no reflection at its front, absorbs 22.6 by direct transitions. With only the radiative loss of a perfect absorber with that gap, a film's efficiency would be 22.9%.", "The remaining notes are on the crystal's structure and ground state.", "At its size, the gap in r²SCAN is typically 20 to 40% too narrow, by our tests, and can be under half the real one."]}, "run_times": {"this_property": ["HSE06 single point with band energies (12 atoms, 90 k-points, bands at 4 k-points): 18 s on 16 vCPUs (AMD EPYC).", "r²SCAN single point with independent-particle optics (12 atoms, 200 k-points, 100-point k-mesh for the optics, 99 bands, k·p interpolation between the k-points): 32 s on 4 vCPUs (Intel Xeon).", "r²SCAN single point with independent-particle optics (12 atoms, 200 k-points, 1 k-point for the optics, 36 empty bands): 14 s on 4 vCPUs (Intel Xeon).", "Together these used 7.9 vCPU-minutes."]}}